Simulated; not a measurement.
{"formula": "CuAlTeSe", "space_group": "Cc", "property": "dielectric response", "method": {"name": "r²SCAN perturbation theory, at 0 K", "program": "dft"}, "notes": ["Our six compounds of Cu had electronic permittivities 15 to 38% too high.", "The indices and the reflectance, at normal incidence, hold well below the gap and above the vibrations, and the polarisability is by Clausius and Mossotti's relation. A single permittivity is a mean over directions, and the single index and the reflectance follow from the mean electronic permittivity. The principal indices are listed lowest first, and the birefringence is their spread.", "Tensors have x along a and y in the plane of a and b, and a Born tensor is that of the atom at its site's listed position, with a row for each direction of the field.", "The listed frequencies are harmonic, at Γ and transverse, with each degenerate set given once. Stability away from Γ wasn't calculated.", "The static permittivity is for a cell that keeps its shape, so it leaves out any part from a piezoelectric strain.", "The values leave out spin–orbit coupling.", "The remaining notes are on the crystal's structure and ground state.", "r²SCAN puts Cu's and Ag's filled d levels too high, so such a compound's gap is typically 0.6 to 1.1 eV too narrow, and can close."], "caution": "Some of these results are doubtful; see the notes after them.", "values": {"static_permittivity": 9.69, "electronic_permittivity": 7.87, "ionic_permittivity": 1.82, "refractive_index": 2.81, "principal_refractive_indices": [2.799, 2.804, 2.812], "birefringence": 0.013, "reflectance_below_the_gap": 0.225, "electronic_polarisability_Å3_per_formula_unit": 16.2, "static_permittivity_tensor": [[9.58, 0, 0.08], [0, 9.57, 0], [0.08, 0, 9.93]], "electronic_permittivity_tensor": [[7.87, 0, -0.04], [0, 7.86, 0], [-0.04, 0, 7.88]], "born_charges_e": [{"site": "Cu", "mean": 0.82, "tensor": [[0.85, 0.08, 0.09], [-0.08, 0.83, 0.07], [0.03, 0, 0.78]]}, {"site": "Al", "mean": 2.5, "tensor": [[2.46, -0.1, -0.02], [0.12, 2.47, -0.02], [0.01, -0.01, 2.59]]}, {"site": "Te", "mean": -1.41, "tensor": [[-1.43, 0.14, -0.46], [0.12, -1.44, 0.33], [-0.42, 0.3, -1.37]]}, {"site": "Se", "mean": -1.92, "tensor": [[-1.87, -0.09, 0.39], [-0.17, -1.87, 0.52], [0.38, 0.48, -2.01]]}], "infrared_active_frequencies_cm-1": [63, 64, 86, 90, 98, 100, 147, 147, 154, 163, 166, 171, 173, 183, 184, 296, 311, 322, 325, 335, 352], "permittivity_that_each_adds": [0.0, 0.0, 0.01, 0.0, 0.01, 0.02, 0.04, 0.04, 0.0, 0.02, 0.05, 0.04, 0.02, 0.01, 0.12, 0.4, 0.09, 0.22, 0.28, 0.37, 0.07], "other_optical_frequencies_cm-1": [], "highest_polar_longitudinal_frequency_cm-1": 363}, "structure": {"cell": {"a": 8.228, "b": 8.225, "c": 7.037, "beta": 124.99}, "sites": [["Cu", "4a", 0, 0.1375, 0], ["Al", "4a", 0.0245, 0.3869, 0.499], ["Te", "4a", 0.1355, 0.1218, 0.7498], ["Se", "4a", 0.1385, 0.3758, 0.2491]], "relaxed_in": "r²SCAN", "starting_structure": "a calculated one from the Open Quantum Materials Database"}, "ground_state": {"method": "r²SCAN", "program": "dft", "energy_above_hull_meV_per_atom": 16, "magnetic_order": "none"}, "notes_on_the_results": {"notes": ["The k-mesh may be coarse for the vibrations. It wasn't refined further, since a small error in their forces would change the static permittivity by under 4%.", "Of the 1.82 that the ions add to the mean permittivity, 0.40 comes from the vibration at 296 cm⁻¹ (kinetic energy 83% Al and 17% Te), 0.37 from that at 335 cm⁻¹ (85% Al and 12% Se) and 0.28 from that at 325 cm⁻¹ (89% Al). The lowest vibration that adds 0.1 or more is at 184 cm⁻¹ (62% Se and 36% Cu), and adds 0.12. The polar vibrations' mean frequency, weighted by what each adds and taken over inverse squares, is 265 cm⁻¹. That leaves out those under 147 cm⁻¹, which together add only 0.09.", "The lowest optical vibration's kinetic energy is 50% Cu, 29% Te and 19% Se, and the highest one's 88% Al and 11% Se."], "on_the_method": {"known_error": "In our tests against measurements, in r²SCAN, electronic permittivities over 5, in transition metals' compounds, were typically 16% too high (12 crystals), and static ones under 20 in those compounds were 13% off (10, mostly measured at room temperature)."}}, "run_times": {"this_property": ["r²SCAN DFPT Γ-point phonons, permittivity and Born charges with their ground state (8 atoms, 75 k-points, 320-point k-mesh for the density and further k-points of its own for the field's response): 83 s on 16 vCPUs (AMD EPYC)."]}}